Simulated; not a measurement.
{"formula": "SrPd3Au9", "space_group": "C2/m", "property": "orbital make-up of the electronic states", "method": {"name": "r²SCAN, with Löwdin's projections of the states", "program": "our DFT code", "known_error": "In our tests on 61 crystals, our DFT code and VASP agreed within 0.05 eV on a centre and 1 point on a share nine times in ten, but another choice of orbitals often changes a share by 10 to 60% of itself, and typically moves a centre by 0.1 eV, or by 0.3 for an early metal's d and 0.7 for a metal's p."}, "notes": ["Our DFT code projects the states on free atoms' orbitals, made orthogonal by Löwdin's method, and our own script averages over energy, so counts and shares are approximate.", "A shell's centre is the mean energy of the middle 80% of its filled states, over all its element's atoms, and its marks are the means around their 10% and 90% points. Its count includes its share of the bonds, so a formally empty shell has one too.", "Energies are from the Fermi level, and states are counted down to −12 eV. A shell may have gaps between its marks, so its centre is a mean and needn't be a level. Weight in a distant band can pull a mark far out, and the centre too.", "Densities of states are of both spins, and are converged to about 5%, except beside narrow peaks and in dips. Those at the Fermi level are averaged over about 0.1 eV, so beside a steep edge they take in its tail.", "The empty d shell of Sr is projected on for the shares, and not for the counts.", "The d shell of Sr is wide enough to take in part of the neighbours' states, so its weight at the Fermi level can be too high.", "These states are calculated without spin–orbit coupling, which would split Au 5d."], "caution": "Some of these results are doubtful; see the notes after them.", "structure": {"cell": {"a": 5.625, "b": 13.145, "c": 7.085, "beta": 112.25}, "sites": [["Sr", "2a", 0, 0, 0], ["Pd", "2c", 0, 0, 0.5], ["Pd", "4e", 0.25, 0.25, 0], ["Au", "2d", 0, 0.5, 0.5], ["Au", "8j", 0.1094, 0.3897, 0.218], ["Au", "8j", 0.1535, 0.1742, 0.3417]], "relaxed_in": "r²SCAN", "starting_structure": "a calculated one from the Alexandria database"}, "values": {"filled_shells": {"Pd 4d": {"electrons_per_atom": 9.4, "centre_eV": -2.39, "lower_mark_eV": -5.1, "upper_mark_eV": -0.9}, "Au 5d": {"electrons_per_atom": 9.8, "centre_eV": -4.02, "lower_mark_eV": -5.8, "upper_mark_eV": -2.0}}, "states_at_the_fermi_level_per_eV_per_atom": 0.33, "mean_states_per_eV_per_atom_in_ranges_from_the_fermi_level": {"−1.5 to 0 eV": 0.77, "−0.3 to 0 eV": 0.34, "0 to 0.3 eV": 0.29, "0 to 1.5 eV": 0.27}, "shares_at_the_fermi_level_percent": {"Pd 4d": 23, "Au 5d": 20, "Sr 4d": 5, "the rest": 52}, "states_at_the_fermi_level_per_eV_per_atom_of_its_element": {"Sr 4d": 0.21, "Pd 4d": 0.32, "Au 5d": 0.095}}, "ground_state": {"method": "r²SCAN", "program": "our DFT code", "energy_above_hull_meV_per_atom": 26, "magnetic_order": "none"}, "notes_on_the_results": {"notes": ["Within 1.5 eV of the Fermi level the density of states, per eV and atom and averaged over about 0.1 eV, is highest (1.60) at the lower end of that range. Within 1.5 eV of the Fermi level it is lowest (0.22) at +0.80 eV.", "The rest of the states lies in shells that aren't named, such as most elements' outer s, or in no orbital, as between the atoms. At the Fermi level it is so large that the named shells are a poor description. Most metals' empty p shells aren't projected on, so their neighbours' counts and shares take in part of that weight."]}, "run_times": {"this_property": ["Our DFT code, r²SCAN single point with density of states, 2 runs (13 atoms, 384 k-points, 1,960-point k-mesh for the density of states): 2.0 to 2.1 min each on 16 vCPUs (AMD EPYC).", "Of these, the runs added for the analysis of the shells (methods run: r²SCAN) used 32 vCPU-minutes.", "Of these, the runs added for the analysis of the Fermi level (methods run: r²SCAN) used 33 vCPU-minutes.", "A calculation may also rest on runs that weren't added for it."]}}